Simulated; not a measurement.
{"property": "capture of carriers at a defect's level", "host": "Hf₀.₅Zr₀.₅O₂ in hafnia's polar orthorhombic form, with Hf and Zr in alternate (001) planes", "formula": "HfZrO4", "space_group": "Pc", "defect": "a vacancy of Hf next to a vacancy of O", "symbol": "v_Hf–v_O", "level": "(+1/0)", "lies_on": "site 2 of O's 4 kinds (2 Hf and 1 Zr at a mean 2.11 Å in the crystal)", "method": "Every value is calculated by DFT, and not measured, in our plane-wave PAW DFT code. Each is under its method's name: the screened hybrid HSE06; DD-r²SCAN, which is r²SCAN with a share of 1/ε∞ = 0.205 of unscreened exact exchange; the middle-range hybrid HISS; or plain r²SCAN, whose gap is too narrow. The cell has 144 sites, on r²SCAN's lattice, with one mean-value k-point and smooth cutoffs centred on 510 eV (HSE06 and HISS) and 540 eV (DD-r²SCAN and r²SCAN). Each charge's start came from a search of many sites, shapes and spins in r²SCAN and HSE06, on an earlier build. HSE06 relaxed those starts. To find two states that a downhill path joins, one charge's structure is then given the other charge and relaxed. Each method relaxed both states at those spins, and followed each along the line through the minima, with closed shells kept unpolarised. Lower electronic states were searched for at both minima's structures, and not at the other points. The points take a looser SCF tolerance than the default, which moved a test's energy by under 0.2 meV. Where the carrier leaves its orbital on the defect, the difference of the two curves is extended as a straight line. Levels have Kumagai and Oba's correction (Phys. Rev. B 89, 195205), and count from that method's own band edges. The ions beyond the cell are added, as a second vibration that a point charge displaces, to the relaxation energies, Huang–Rhys factors, light, barriers and cross-sections. Cross-sections follow Alkauskas, Yan and Van de Walle (Phys. Rev. B 90, 075202), on each method's anharmonic curves. All take HSE06's electron–phonon coupling with the bands within 26 meV of the edge, uncorrected for the cell's charge, and a point charge's Sommerfeld factor at HSE06's harmonic mean mass. That analysis is by our own code. There is no spin–orbit coupling, dispersion term, vibrational entropy or narrowing of the gap by vibrations.", "lab_check": {"result": "This kind missed most of the marks that were set before it was compared with measurements. Only its levels passed. The figures are HSE06's, mostly for Si, Ge and GaN, and no gate oxide or silicon nitride was checked.", "levels": "Passed in HSE06 and DD-r²SCAN, and missed in the other two. 55 of 57 were found, and missed by 0.13 eV on average (10% of the gap), and by up to 0.67. DD-r²SCAN's missed by 0.13, HISS's by 0.18 and r²SCAN's by 0.28. Differences within a host missed by 0.14 eV, which is 90% of their mean size, though those over 0.2 eV had the right sign in 93% of pairs. The only three in oxides (Ga₂O₃ and ZnO) were all about 0.4 eV too shallow (34 to 71% of their depth). HSE06's gaps of GaN and AlN are 8% too narrow, and the other hybrids' 5 to 16% too wide. Oxides' gaps may be further off.", "relaxation_energies": "Missed. 20 were too large by 0.17 eV on average (53% of the measured mean), as an offset and not a factor, and the other hybrids' were larger still. In GaN about 0.07 eV of that comes from how the measured ones are defined. Changes within a host were good to 28%, and those over 0.1 eV had the right sign in 96% of pairs. Ten phonon energies were 37% too low, largely as they leave out the ions beyond the cell.", "light": "Missed. All 16 energies were too low, by 0.45 eV on average (17%; DD-r²SCAN's missed by 12% and HISS's by 11%) and by up to 1.3 in ZnO, though changes over 0.2 eV within a host all had the right sign. Ten widths in GaN were within 11% on average, but their order was unreliable.", "cross_sections": "Missed badly. 30 of 44 got a value. The 16 that release under three times their relaxation energy were off by a median factor of 10, and by up to 10⁵. The other 14 were off by a median factor of about 6,000, and by up to 10¹⁰ or more, nearly all too low, as were all 7 at attractive centres.", "barriers": "Missed. The cross-sections' own had a value for only 11, which missed by 0.02 eV on average, or as much as their size. Of the 16 classical barriers on the curves, 8 were under 0.1 eV, and the rest were 0.12 to 2.3 eV. So a high barrier or a small cross-section here doesn't show that the real capture is slow."}, "known_error": "A random sample, of 69 levels of 25 defects, was repeated in HSE06 in a cell about twice as large, at one k-point. In gaps over 2 eV the levels moved by 0.3% of the gap on average, the relaxation energies by 1.5% of their mean and the barriers by 5% of theirs. In narrower gaps those were 1.3%, 7% and 27%, the last mostly in a few cases. Cross-sections typically moved under twofold, but at worst by over 10⁵ (in Ge). By the later, fuller set of those repeats, about one in nine distances between the minima, and one in seven Huang–Rhys factors, moved by 10% or more. Searching 26 crossings in all coordinates changed their barriers by about 20% of their mean, and lowered 5 by over 0.1 eV. In a small cell, VASP's HSE06 repeated 172 sums of the two relaxation energies to 0.3% of their mean in the wider gaps, and to 0.5% in the narrower. In one more it ended in another electronic state, and was 55% higher. A barrier that rests on an extended curve is rough. Searching 61 defects again, with three times the random moves, found a lower state at 7 of their 183 stable charges (4%).", "definitions": "Q is the mass-weighted distance along the straight line from the higher charge's minimum (x = 0) to the lower's (x = 1). A charge's relaxation energy is its energy at the other's structure above its own minimum. Its phonon energy is from the cell's curvature along Q about that minimum, and its Huang–Rhys factor counts the phonons in its relaxation. A barrier on the curves is the least classical energy at which the two states meet, with the carrier at its band's edge. Tunnelling or a crossing off the line can make a real activation energy far lower, and a repulsive centre's field adds to it. Marcus's is (released − λ)²/4λ, for the mean relaxation energy λ, where the two are within twofold. A capture is inverted if it releases more than the final charge's relaxation energy. Light's energies are vertical ones, between the level and that band's edge. They're given where they lie in the gap and both charges keep the carrier on the defect, and don't show that it glows. A width is at half height, for a Gaussian. It takes one vibration along the line for all those in the cell, and so is narrower than they would give wherever soft and stiff ones both take part. A cross-section is for direct capture by many phonons alone, into one final structure, and is the coefficient over √(3kT/m), with the density-of-states mass. It leaves out capture through excited or hydrogen-like states, other vibrations, Auger capture and light, so a real one can be far larger. The carrier is taken to be in its band, though many oxides trap holes by themselves. A host's atom between the sites, with an empty site beside it, has sometimes just swung aside by about 1 Å, with its bonds whole. A small v is a vacancy.", "notes_with_values_in_HSE06_unless_they_name_another_method": ["In this host HSE06 traps a hole with no defect, about 0.35 eV from its band's edge. So a defect binds one only by as much as its level is deeper than that.", "Some of these results are doubtful; see the notes after them."], "band_gap_eV": {"HSE06": 5.62, "DD-r²SCAN": 6.33, "HISS": 6.49, "r²SCAN": 4.47}, "level_above_valence_band_eV": {"HSE06": 0.88, "DD-r²SCAN": 1.29, "HISS": 1.42, "r²SCAN": 0.23}, "distance_between_the_minima_u½Å": {"HSE06": 2.9, "DD-r²SCAN": 2.95, "HISS": 3.03, "r²SCAN": 2.55}, "longest_move_of_an_atom_Å": {"HSE06": 0.17, "DD-r²SCAN": 0.16, "HISS": 0.16, "r²SCAN": 0.15}, "part_of_each_relaxation_energy_from_ions_beyond_the_cell_eV": 0.29, "states": [{"charge": 1, "net_spin_μB": 1, "structure_in_HSE06": "One O lies between the sites, with 1 O at 1.44 Å, 2 Zr at 2.13 to 2.18 Å and 1 Hf at 2.53 Å. A 3-fold site of O is empty, 4.08 Å from the O. A 7-fold site of Hf is empty, 3.25 Å from the O. A 3-fold site of O is empty, 1.18 Å from the O.", "relaxation_is_a_rough_one_from_an_extended_curve_in": "HSE06 and r²SCAN", "relaxation_energy_eV": {"HSE06": 1.16, "DD-r²SCAN": 1.21, "HISS": 1.45, "r²SCAN": 0.81}, "phonon_energy_meV": {"HSE06": 31, "DD-r²SCAN": 32, "HISS": 33, "r²SCAN": 27}, "Huang_Rhys_factor": {"HSE06": 32.0, "DD-r²SCAN": 33.0, "HISS": 39.0, "r²SCAN": 23.0}}, {"charge": 0, "net_spin_μB": 0, "structure_in_HSE06": "One O lies between the sites, with 1 O at 1.44 Å, 2 Zr at 2.12 to 2.18 Å and 1 Hf at 2.55 Å. A 3-fold site of O is empty, 4.08 Å from the O. A 7-fold site of Hf is empty, 3.25 Å from the O. A 3-fold site of O is empty, 1.18 Å from the O.", "relaxation_energy_eV": {"HSE06": 1.43, "DD-r²SCAN": 1.49, "HISS": 1.59, "r²SCAN": 1.15}, "phonon_energy_meV": {"HSE06": 35, "DD-r²SCAN": 35, "HISS": 36, "r²SCAN": 34}, "Huang_Rhys_factor": {"HSE06": 36.0, "DD-r²SCAN": 37.0, "HISS": 40.0, "r²SCAN": 29.0}}], "electron_capture": {"reaction": "v_Hf–v_O(+1) + e⁻ → v_Hf–v_O(0)", "centre": "attractive", "energy_released_eV": {"HSE06": 4.74, "DD-r²SCAN": 5.04, "HISS": 5.07, "r²SCAN": 4.24}, "Marcus's_barrier_eV": {"HSE06": 2.3, "DD-r²SCAN": "over 2.5", "HISS": 2.08, "r²SCAN": "over 2.5"}, "emitted_light_eV": {"HSE06": 3.31, "DD-r²SCAN": 3.55, "HISS": 3.48, "r²SCAN": 3.09}, "its_width_at_0_K_eV": {"HSE06": 0.59, "DD-r²SCAN": 0.6, "HISS": 0.61, "r²SCAN": 0.56}, "absorbed_light_that_frees_the_carrier_eV": {"DD-r²SCAN": 6.25}, "doubts_on_the_cross_section": "In HSE06 the capture releases over three times its relaxation energy, where one vibration gives far too little, and other routes usually take over. The coupling along the line is very weak, as it is where symmetry forbids it, so other vibrations, or a band just past the edge, may carry the capture. An attractive centre often captures much faster through its hydrogen-like states.", "direct_multiphonon_cross_section_at_300_K_cm²": {"HSE06": "under 1e-24", "DD-r²SCAN": "under 1e-24", "HISS": "under 1e-24", "r²SCAN": "under 1e-24"}, "in_HSE06": {"coupling_eV_per_u½Å": 0.0035, "coupling_taken_at": "v_Hf–v_O(+1)", "Sommerfeld_factor_at_300_K": 9.2}}, "hole_capture": {"reaction": "v_Hf–v_O(0) + h⁺ → v_Hf–v_O(+1)", "centre": "neutral", "energy_released_eV": {"HSE06": 0.88, "DD-r²SCAN": 1.29, "HISS": 1.42, "r²SCAN": 0.23}, "barrier_rests_on_an_extended_curve_in": "HSE06, DD-r²SCAN and r²SCAN", "barrier_on_the_curves_eV": {"HSE06": 0.02, "DD-r²SCAN": 0.0, "HISS": 0.0}, "Marcus's_barrier_eV": {"HSE06": 0.03, "DD-r²SCAN": 0.0, "HISS": 0.0, "r²SCAN": 0.15}, "emitted_light_eV": {"DD-r²SCAN": 0.08}, "absorbed_light_that_frees_the_carrier_eV": {"HSE06": 2.3, "DD-r²SCAN": 2.78, "HISS": 3.01, "r²SCAN": 1.38}, "doubts_on_the_cross_section": "A value over 1.7e-14 cm² passes what s-wave scattering allows at 300 K, so it only shows that the capture is very fast.", "direct_multiphonon_cross_section_at_300_K_cm²": {"HSE06": 1.2e-14, "DD-r²SCAN": 2.4e-14, "HISS": 2.5e-14, "r²SCAN": 2.7e-16}, "its_range_among_the_hybrids_in_decades": 0.3, "in_HSE06": {"coupling_eV_per_u½Å": 0.03, "coupling_taken_at": "v_Hf–v_O(+1)", "Sommerfeld_factor_at_300_K": 1.0, "coefficient_at_300_K_cm³_per_s": 8.7e-08, "cross_section_cm²": {"150 K": 1.6e-14, "450 K": 9.4e-15}, "its_activation_energy_near_300_K_eV": -0.01}}, "agreement_between_methods": {"the_level_lies": {"in the gap's lower half": "HSE06, DD-r²SCAN, HISS and r²SCAN"}, "the_lower_barrier_on_the_curves_is": {"the hole's": "HSE06, DD-r²SCAN, HISS and r²SCAN"}, "the_electron's_capture_is": {"inverted": "HSE06, DD-r²SCAN, HISS and r²SCAN"}, "the_hole's_capture_is": {"not inverted": "HSE06, HISS and r²SCAN", "inverted": "DD-r²SCAN"}, "range_of_λ_among_the_hybrids_as_percent_of_its_mean": 16}, "atoms_in_HSE06": {"orbital_that_takes_the_carrier": "By Löwdin's projections at x = 0.5 and one k-point, which can make like atoms differ, it has 62% on O6 (mostly p), 9% on O11 (mostly p) and 8% on O7 (mostly p), and 4% on the half of the atoms that is furthest from the defect.", "bonds_and_near_distances_that_change_most_Å_from_+1_to_0": ["O7–O6 2.572 → 2.717", "Hf2–O6 2.200 → 2.057", "Zr5–O6 2.173 → 2.033", "Zr5–O13 2.130 → 2.260", "Zr4–O6 2.273 → 2.145", "O11–Hf3 2.291 → 2.168", "O5–O6 3.761 → 3.877", "O1–O6 4.981 → 5.080", "Hf2–O12 2.133 → 2.222"], "columns": "atom | place at x = 0, in Å from the defect's middle | move to x = 1, in Å | moments at x = 0 and 1, in μB | Bader charges likewise", "nearest_atoms": ["O1 | 0.69 0.13 1.95 | 0.01 0.01 0.00 | 0.00 0.00 | -0.70 -0.71", "O2 | 1.52 0.16 3.12 | -0.01 0.01 0.01 | 0.00 0.00 | -0.76 -0.77", "Zr1 | 2.34 -1.11 1.43 | 0.00 0.00 0.02 | 0.00 0.00 | 2.70 2.69", "O3 | -1.67 2.75 -2.21 | -0.01 0.00 0.00 | 0.00 0.00 | -1.41 -1.41", "O4 | 1.54 0.23 -1.86 | 0.00 0.01 -0.02 | 0.01 0.00 | -1.30 -1.32", "Zr2 | -0.56 1.90 1.67 | 0.00 0.00 -0.01 | 0.00 0.00 | 2.73 2.72", "O5 | -1.60 -1.98 0.32 | 0.01 0.00 0.01 | 0.00 0.00 | -1.30 -1.30", "O6 | 1.05 -2.44 -2.31 | 0.08 -0.06 -0.06 | 0.75 0.00 | -0.84 -1.33", "O7 | 1.22 -2.33 0.25 | 0.00 -0.01 0.08 | 0.07 0.00 | -1.29 -1.32", "Hf1 | -2.89 1.78 -0.86 | -0.01 0.00 -0.01 | 0.00 0.00 | 2.76 2.75", "Zr3 | -0.35 1.83 -3.69 | 0.01 -0.01 0.00 | 0.00 0.00 | 2.72 2.71", "O8 | -1.05 0.82 3.51 | 0.00 0.00 -0.02 | 0.00 0.00 | -1.36 -1.37", "O9 | -1.82 -2.06 -2.41 | 0.01 0.01 0.01 | 0.01 0.00 | -1.31 -1.32", "O10 | -1.99 0.72 0.73 | 0.00 0.00 -0.01 | 0.00 0.00 | -1.37 -1.38", "Zr4 | 2.17 -0.80 -3.43 | -0.06 -0.10 0.00 | 0.00 0.00 | 2.74 2.75", "Zr5 | -0.53 -3.29 -3.53 | 0.11 0.06 0.07 | 0.01 0.00 | 2.75 2.75", "Hf2 | 2.56 -3.33 -0.99 | -0.07 0.06 -0.05 | 0.00 0.00 | 2.78 2.78", "O11 | 1.14 -2.28 -4.69 | -0.01 0.05 -0.16 | 0.10 0.00 | -1.35 -1.39", "Hf3 | -0.10 -0.93 -6.07 | 0.00 -0.02 -0.03 | 0.00 0.00 | 2.78 2.78", "O12 | 3.10 -4.32 0.82 | -0.01 0.00 0.01 | 0.00 0.00 | -1.37 -1.37", "O13 | -2.21 -4.32 -4.35 | 0.01 0.00 0.01 | 0.00 0.00 | -1.36 -1.36"]}, "curves_in_HSE06": {"columns": "x | Q in u½Å | the cell's energy in eV above its own minimum, of v_Hf–v_O(+1) | of v_Hf–v_O(0). Brackets mark a point that the curve leaves out, as one charge's electrons are changing their state there or before it, and a dash one that wasn't obtained.", "points": ["-1.64 | -4.75 | 2.600 | 7.079", "-1.20 | -3.48 | 1.399 | 5.083", "-0.79 | -2.28 | 0.601 | 3.448", "-0.39 | -1.12 | 0.144 | 2.134", "0.00 | 0.00 | 0.000 | 1.142", "0.25 | 0.72 | 0.059 | 0.655", "0.50 | 1.45 | 0.231 | 0.297", "0.75 | 2.17 | 0.497 | 0.076", "1.00 | 2.90 | (0.782) | 0.000", "1.34 | 3.89 | (1.011) | 0.148", "1.68 | 4.88 | – | 0.611", "2.03 | 5.87 | – | 1.411", "2.38 | 6.89 | – | 2.612"]}, "host_crystal": {"primitive_cell_Å": ["0.0000 5.0511 0.0000", "-0.0077 0.0000 5.0781", "5.2654 0.0000 -0.0080"], "supercell_matrix": [[-2, 1, -1], [1, -2, -1], [-1, -2, 1]], "nearest_image_Å": 12.5, "means_over_directions_in_r²SCAN": {"optical_permittivity": 4.88, "static_permittivity": 23.6, "mean_longitudinal_optical_phonon_meV": 83}, "masses_of_one_band_and_valley_in_HSE06": {"electron": {"density_of_states": 1.8, "harmonic_mean": 1.8}, "hole": {"density_of_states": 2.5, "harmonic_mean": 1.7}}}, "notes_on_the_results": {"notes_with_values_in_HSE06_unless_they_name_another_method": ["This v_Hf–v_O(+1) lies 0.59 eV above the lowest that was found at that charge, which lies on site 1 of O's 4 kinds (1 Hf and 2 Zr at a mean 2.11 Å in the crystal). The level between the two charges' lowest states, which needs a change of site, is at 1.46 eV from the valence band's edge.", "In DD-r²SCAN the carrier changes its orbital on the defect between the minima. The curves keep to one orbital, so barriers beyond that change are less sure."]}, "run_times": ["HSE06 relaxation and search for lower electronic states in our DFT code, 4 runs (142 atoms): 28 to 38 s each on one H100.", "HSE06 in our DFT code: both charges' relaxations, the points of both curves, and the searches for lower electronic states (142 atoms): 197 s on one H100.", "HSE06 relaxation of the perfect supercell, and band edges in the primitive cell, in our DFT code (144 atoms): 24 s on one H200.", "HSE06 electron–phonon couplings with the band edges in our DFT code (142 atoms): 142 s on one H100.", "DD-r²SCAN in our DFT code: both charges' relaxations, the points of both curves, and the searches for lower electronic states (142 atoms): 261 s on one H100.", "DD-r²SCAN relaxation of the perfect supercell, and band edges in the primitive cell, in our DFT code (144 atoms): 24 s on one H200.", "HISS in our DFT code: both charges' relaxations, the points of both curves, and the searches for lower electronic states (142 atoms): 247 s on one H100.", "HISS relaxation of the perfect supercell, and band edges in the primitive cell, in our DFT code (144 atoms): 34 s on one H200.", "r²SCAN in our DFT code: both charges' relaxations, the points of both curves, and the searches for lower electronic states (142 atoms): 1,008 s on 32 vCPUs (AMD EPYC 9755).", "r²SCAN relaxation of the perfect supercell, and band edges in the primitive cell, in our DFT code (144 atoms): 17 s on 32 vCPUs (AMD EPYC)."]}